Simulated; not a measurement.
{"formula": "KCuCl3", "space_group": "P2_1/c", "property": "band gap and magnetic moments under pressure", "method": {"name": "r²SCAN, from cells of slightly less and more volume with the shape and atoms relaxed, at 0 K", "program": "dft", "known_error": "In our tests of r²SCAN on nine mostly stiff crystals without moments, the gap's dE/d ln V was on average 1.0 eV from the measured one and its dE/dP 7 meV per GPa, though a soft crystal's error per GPa can be many times that, and those tests say nothing of a magnet's slopes."}, "notes": ["The remaining notes are on the crystal's structure and ground state.", "r²SCAN can choose the wrong magnetic order, or give one to a crystal that really has none."], "caution": "Some of these results are doubtful; see the notes after them.", "values": {"gap_slope_with_pressure_meV_per_GPa": -17.6, "gap_slope_with_log_volume_eV": 0.29, "least_direct_gap_slope_with_log_volume_eV": 0.27, "log_moment_slope_with_log_volume": 0.04, "hydrostatic_bulk_modulus_GPa": 16.4}, "structure": {"cell": {"a": 4.058, "b": 13.79, "c": 8.744, "beta": 97.35}, "sites": [["K", "4e", 0.2186, 0.1698, 0.4426], ["Cu", "4e", 0.2421, 0.5496, 0.6575], ["Cl", "4e", 0.1776, 0.0983, 0.0336], ["Cl", "4e", 0.2739, 0.6989, 0.7629], ["Cl", "4e", 0.3227, 0.5085, 0.1784]], "relaxed_in": "r²SCAN", "starting_structure": "a measured one from the Crystallography Open Database"}, "ground_state": {"method": "r²SCAN", "program": "dft", "energy_above_hull_meV_per_atom": 0, "band_gap_eV": 1.3, "magnetic_order": "antiferromagnetic"}, "notes_on_the_results": {"notes": ["With 2% less and more volume (steps of 0.02 in ln V), and the shape and atoms relaxed, in the same magnetic order, the pressure changes by +0.35 and −0.30 GPa, which is a bulk modulus of 16.4 GPa. Each 1% of volume changes a by 0.51%, b by 0.20% and c by 0.35%, and the angles too.", "The r²SCAN gap changes by −7 meV when squeezed and by +5 meV when stretched, so dE/d ln V is 0.29 eV and dE/dP is −17.6 meV per GPa.", "The least direct gap changes by −6 meV when squeezed and by +5 meV when stretched, so its dE/d ln V is 0.27 eV and its dE/dP is −16.5 meV per GPa.", "The integral of the spin density's size, which is 0.20 μB per atom, changes by −0.08% when squeezed and by +0.07% when stretched, so d ln m/d ln V is 0.04.", "A slope of under 1 eV in the volume is within the method's error, so even its sign is unsure.", "The remaining notes are on the crystal's structure and ground state.", "Only estimates put some other structures of this formula higher, so one may still be lower. They rest partly on stored DFT results in the DFT code's r²SCAN+rVV10, shifted by a fit to the scale of the DFT code's r²SCAN, and partly on structures that a learned potential relaxed, and DFT didn't.", "Without a U, the gap in r²SCAN of a compound with moments on an open d shell can be several times too narrow."]}, "run_times": {"this_property": ["r²SCAN relaxation in a fixed cell, 9 runs (20 atoms, 84 k-points, spin-polarised): from 56 s (2 steps) to 93 s (4 steps) on 16 vCPUs (AMD EPYC), summing to 11 min.", "r²SCAN single point with band energies, 3 runs (20 atoms, 84 k-points, bands at 34 k-points, spin-polarised): 38 to 47 s each on 16 vCPUs (AMD EPYC), summing to 2.1 min.", "Together these used 3.6 vCPU-hours."]}}